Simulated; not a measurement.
{"formula": "CuSbF6", "space_group": "Fm-3m", "property": "lattice thermal conductivity", "of": {"temperature_K": 300}, "method": {"name": "harmonic phonons by finite displacements in r²SCAN", "program": "Our DFT code for the forces and phonopy 4.13 for the interpolation, with our own scripts for the force constants and sums", "known_error": "In our tests of r²SCAN, 11 of 136 crystals with a measured structure had an imaginary mode, and in 7 crystals whose lowest mode was at 20i to 73i cm⁻¹, VASP's lay within 9 cm⁻¹ of it."}, "notes": ["The electrons are smeared by 0.15 eV, which weakens any anomaly that comes from the Fermi surface.", "In a metal an imaginary mode can depend on the functional: in our test on a compound without moments, one of about 70i cm⁻¹ in r²SCAN was a real 75 in PBEsol.", "The k-points can move a metal's low modes far: in our tests a denser mesh raised one by half in one metal, and made a large imaginary one real in another.", "The values leave out spin–orbit coupling.", "The remaining notes are on the crystal's structure and ground state.", "r²SCAN puts Cu's and Ag's filled d levels too high, so such a compound's gap is typically 1 to 2 eV too narrow, and can close."], "caution": "Some of these results are doubtful; see the notes after them.", "values": {"conductivity_W_per_m_K": null}, "structure": {"cell": {"a": 8.066}, "sites": [["Cu", "4a", 0, 0, 0], ["Sb", "4b", 0.5, 0.5, 0.5], ["F", "24e", 0.259, 0, 0]], "relaxed_in": "r²SCAN", "starting_structure": "a calculated one, made by putting other elements into a structure from the Materials Project or the Crystallography Open Database and relaxing it with the learned potential PET-OMat"}, "ground_state": {"method": "r²SCAN", "program": "our DFT code", "energy_above_hull_meV_per_atom": 62, "magnetic_order": "none"}, "notes_on_the_results": {"notes": ["No conductivity was calculated, since the Boltzmann equation needs every phonon to be real.", "There are imaginary modes at 2 of the 3 wavevectors that were calculated. The lowest calculated mode is 29i cm⁻¹ at Γ. It has 100% of its kinetic energy on F. F moves furthest. So the crystal, as calculated, would distort at 0 K, unless zero-point motion prevents it. Heat can make such a structure stable, which harmonic phonons can't show."]}, "run_times": {"this_property": ["Our DFT code, r²SCAN single point, 2 runs (8 atoms): 11 s (864 k-points) and 14 s (12×12×12 k-mesh) on 4 vCPUs (AMD EPYC).", "Our DFT code, r²SCAN single point, 19 runs: from 13 s (8 atoms, 864 k-points) to 75 s (16 atoms, 864 k-points) on 16 vCPUs (AMD EPYC), summing to 12 min.", "phonopy, phonon spectrum and thermal properties from given force constants (8 atoms): 2 s on 4 vCPUs (AMD EPYC).", "phonopy, phonon density of states from given force constants (8 atoms): 2 s on 4 vCPUs (AMD EPYC).", "Together these used 3.1 vCPU-hours."]}}